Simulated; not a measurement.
{"material": "amorphous Sc₀.₆Zr₀.₄O₁.₇ on monolayer MoS₂", "family": "amorphous insulators on monolayer channels", "design": {"channel": "MoS2", "host": "Sc", "guest": "Zr", "share": 0.4, "nitrogen": 0}, "what": "one periodic stack of amorphous Sc₀.₆Zr₀.₄O₁.₇ and monolayer MoS₂, with two interfaces", "formula": "Mo12Sc26Zr17H8O77S24", "method": "A stack is periodic, with one perfect trigonal prismatic sheet of 12 formula units between the two faces of a film of the insulator. The film was melted and quenched alone by the learned potential PET-MAD, with every mass set to 25 u, and four hydrogens on each face, which extra anions balance (two H₂O in an oxide). Restraints kept it within 21 Å, the anions apart, and each hydrogen on an anion near its face. That potential, with D3's dispersion, laid the sheet on the film and set the stack's height. Then r²SCAN+rVV10 relaxed its atoms for up to about eight steps at Γ, and r²SCAN at one other k-point lined up the sheet and the film's middle by the potentials at their atoms. The insulator's edges are medians over 6 cells of the glass alone, which PET-MAD quenched and r²SCAN relaxed. They are from PBE0 with 1/ε∞ of exact exchange, in one snapshot of PET-MAD's zero-point and 300 K vibrations. The sheet is cut from the 2H crystal, as r²SCAN+rVV10 relaxes that. Its edges are the free sheet's in HSE06, each moved as spin–orbit coupling moves r²SCAN's. The code is our DFT code, but for the crystal, the spin–orbit shifts and the glass's ε∞, which are VASP's.", "check_against_measurements": {"summary": "This method failed its check, against 20 barriers for holes by photoemission on MoS₂ and WS₂ of one or more layers. A change of insulator was 1.31 eV off (root mean square), where 0.5 was allowed and predicting no change gives 1.28. The values were 1.0 eV off, and the worst, one each of TiO₂ and ZnO, 2.5 eV. Three changes of channel on silica were 0.95 eV off, against 0.57. Six conduction edges by internal photoemission were from 0.4 eV too low to 1.4 eV too high. These figures are from before hydrogen was tethered to the anions in the melt. The channel's gap, which the barrier for electrons subtracts, is unchecked, as are the density, the permittivity and the bonds.", "properties": {}}, "caveats": ["The barriers rest on the dipoles of the film's faces, which the potential and the assumed amount of hydrogen set, and the standard errors leave that out. The potential feels no long-range field, and nothing keeps a film unpolarised. So a stack's barriers are for the film's middle, between faces whose own can differ by 2 eV. An insulator that is grown on a sheet may meet it quite differently, and its screening of the sheet's gap isn't included.", "A stack has a gap if r²SCAN gives it over 0.3 eV at its one k-point. The others are averaged in, and the mean is unsound if they are the majority.", "By our own rule, a cell is partly crystallised if its cations' strongest Bragg peak is over half a perfect crystal's. Glassy ones have 0.15 to 0.4 of it, and some lie between.", "The hybrid's gaps of these glasses can miss those of real films by about 2 eV either way. Silica's is 9.9 eV against a measured 8.9 (Afanas'ev and Stesmans, 2000).", "The quick quench leaves defects in some films, such as molecules of water, or silicon with under four anions."], "this_stack": {"electron_barrier_ev": 2.378, "hole_barrier_ev": 1.17, "r2scan_gap_at_one_k_point_ev": 2.092}, "mean_of_all_stacks": {"electron_barrier_ev": 2.392, "hole_barrier_ev": 1.156, "percent_with_a_gap": 100.0}, "partly_crystallised": false, "strongest_bragg_peak_of_the_cations": 0.247, "closest_pair_across_without_hydrogen": {"atoms": "S–O", "angstrom": 2.84}, "hydrogens_on_no_anion": 0, "oxygens_with_two_or_more_hydrogens": 0, "quench_ps": 13.8, "structure_from_learned_potential": {"lattice_angstrom": [[11.0, 0.0, 0.0], [-5.5, 9.526, 0.0], [0.0, 0.0, 24.223]], "sites_fractional": [["Mo", 0.1404, 0.676, 0.0596], ["S", 0.8074, 0.3425, 0.9954], ["S", 0.8077, 0.3428, 0.1243], ["Mo", 0.3096, 0.011, 0.0606], ["S", 0.9721, 0.6739, 0.9962], ["S", 0.973, 0.6761, 0.1228], ["Mo", 0.1401, 0.177, 0.0614], ["S", 0.8079, 0.8433, 0.9958], ["S", 0.8083, 0.8438, 0.1244], ["Mo", 0.3072, 0.5116, 0.0608], ["S", 0.9751, 0.1763, 0.9963], ["S", 0.9728, 0.1769, 0.1248], ["Mo", 0.4757, 0.8439, 0.0605], ["S", 0.1408, 0.509, 0.9958], ["S", 0.1376, 0.51, 0.1238], ["Mo", 0.4759, 0.3433, 0.0611], ["S", 0.1428, 0.0131, 0.9972], ["S", 0.1412, 0.0095, 0.1247], ["Mo", 0.6411, 0.6765, 0.0604], ["S", 0.3078, 0.3435, 0.9973], ["S", 0.3081, 0.3456, 0.1249], ["Mo", 0.8078, 0.01, 0.0602], ["S", 0.4741, 0.6771, 0.9964], ["S", 0.4751, 0.6778, 0.1248], ["Mo", 0.6425, 0.1763, 0.0598], ["S", 0.3092, 0.8449, 0.9965], ["S", 0.3077, 0.8427, 0.1242], ["Mo", 0.806, 0.5075, 0.06], ["S", 0.4752, 0.1774, 0.9961], ["S", 0.4781, 0.1766, 0.1242], ["Mo", 0.9741, 0.8433, 0.0598], ["S", 0.6401, 0.5095, 0.9964], ["S", 0.642, 0.5106, 0.1249], ["Mo", 0.9729, 0.3424, 0.0599], ["S", 0.6418, 0.0094, 0.9959], ["S", 0.6422, 0.0104, 0.1243], ["Sc", 0.2975, 0.4332, 0.7398], ["O", 0.2995, 0.7755, 0.6989], ["O", 0.6499, 0.5719, 0.7403], ["Zr", 0.9854, 0.3525, 0.808], ["Zr", 0.0025, 0.675, 0.8434], ["O", 0.3888, 0.3601, 0.3202], ["Sc", 0.3286, 0.9355, 0.7605], ["Sc", 0.7883, 0.3497, 0.4609], ["O", 0.3851, 0.3649, 0.7927], ["O", 0.3635, 0.2176, 0.2292], ["Zr", 0.2669, 0.3958, 0.5907], ["O", 0.1057, 0.7004, 0.6217], ["Sc", 0.1947, 0.1522, 0.796], ["O", 0.1554, 0.4412, 0.3429], ["O", 0.5463, 0.9837, 0.343], ["O", 0.8101, 0.6766, 0.3329], ["Sc", 0.6015, 0.006, 0.5427], ["O", 0.5251, 0.7772, 0.6469], ["O", 0.6438, 0.2776, 0.4], ["O", 0.2614, 0.0289, 0.4824], ["O", 0.8308, 0.0244, 0.3385], ["O", 0.9442, 0.5254, 0.3479], ["O", 0.7048, 0.6389, 0.6204], ["O", 0.105, 0.2078, 0.2655], ["Zr", 0.7452, 0.4695, 0.3525], ["O", 0.6247, 0.408, 0.8661], ["O", 0.9719, 0.8843, 0.6585], ["O", 0.8128, 0.1901, 0.7728], ["O", 0.0257, 0.9742, 0.7605], ["O", 0.4056, 0.3173, 0.4459], ["O", 0.3269, 0.9792, 0.2851], ["O", 0.3831, 0.4217, 0.6643], ["O", 0.4039, 0.9483, 0.5845], ["O", 0.0383, 0.1977, 0.822], ["O", 0.5546, 0.035, 0.4631], ["Sc", 0.9183, 0.7098, 0.6126], ["Zr", 0.3528, 0.8919, 0.3631], ["O", 0.2144, 0.6987, 0.8744], ["O", 0.211, 0.7099, 0.3212], ["Zr", 0.3675, 0.6681, 0.8307], ["O", 0.3079, 0.0753, 0.7135], ["O", 0.1093, 0.7488, 0.772], ["O", 0.6389, 0.3397, 0.2925], ["O", 0.9842, 0.4283, 0.7293], ["Zr", 0.1414, 0.072, 0.6687], ["O", 0.4439, 0.6427, 0.7552], ["O", 0.6564, 0.1372, 0.6093], ["Zr", 0.588, 0.4836, 0.6693], ["Sc", 0.0591, 0.53, 0.5613], ["O", 0.7628, 0.9599, 0.5629], ["Zr", 0.3379, 0.4106, 0.3943], ["Zr", 0.0332, 0.2811, 0.4656], ["O", 0.506, 0.6266, 0.865], ["O", 0.2853, 0.0367, 0.8251], ["O", 0.3392, 0.076, 0.3808], ["O", 0.11, 0.1973, 0.6125], ["Sc", 0.9105, 0.0767, 0.752], ["Sc", 0.3436, 0.758, 0.6169], ["O", 0.6161, 0.3219, 0.653], ["Sc", 0.9144, 0.181, 0.5935], ["O", 0.4812, 0.7813, 0.5358], ["Zr", 0.9776, 0.6876, 0.4768], ["Sc", 0.8321, 0.8527, 0.3682], ["Sc", 0.8581, 0.9046, 0.5027], ["O", 0.7773, 0.5358, 0.4418], ["O", 0.9407, 0.8484, 0.4383], ["O", 0.7418, 0.8763, 0.7456], ["Sc", 0.468, 0.1667, 0.4531], ["O", 0.1565, 0.7235, 0.5196], ["Sc", 0.7351, 0.3343, 0.5807], ["O", 0.6863, 0.7035, 0.5079], ["O", 0.2298, 0.5468, 0.6147], ["O", 0.2569, 0.5151, 0.2341], ["Sc", 0.0266, 0.7438, 0.3266], ["O", 0.9303, 0.325, 0.2716], ["Zr", 0.0773, 0.6285, 0.7019], ["Sc", 0.6076, 0.7306, 0.5785], ["O", 0.0746, 0.8432, 0.8939], ["Sc", 0.2164, 0.9236, 0.5518], ["Sc", 0.5175, 0.7458, 0.4565], ["O", 0.8304, 0.678, 0.8184], ["O", 0.0895, 0.3566, 0.544], ["O", 0.1982, 0.4932, 0.7997], ["O", 0.8219, 0.2291, 0.5191], ["O", 0.875, 0.5424, 0.5519], ["O", 0.1154, 0.7655, 0.4076], ["O", 0.4495, 0.8616, 0.7995], ["O", 0.3607, 0.7405, 0.4123], ["Sc", 0.4409, 0.2007, 0.3041], ["Sc", 0.1536, 0.5855, 0.4029], ["O", 0.2186, 0.4566, 0.4466], ["Zr", 0.5838, 0.5283, 0.8206], ["O", 0.4524, 0.489, 0.5522], ["O", 0.8681, 0.1243, 0.6746], ["O", 0.0264, 0.6578, 0.2472], ["Sc", 0.2898, 0.3537, 0.2479], ["Sc", 0.791, 0.2424, 0.6937], ["O", 0.6115, 0.3145, 0.5122], ["O", 0.9298, 0.4677, 0.8534], ["O", 0.7135, 0.8975, 0.4327], ["Sc", 0.4584, 0.0982, 0.6478], ["O", 0.1494, 0.2261, 0.7243], ["O", 0.0241, 0.0985, 0.4841], ["Zr", 0.5506, 0.8486, 0.7253], ["O", 0.0007, 0.4948, 0.4658], ["O", 0.5354, 0.03, 0.7105], ["O", 0.8847, 0.2438, 0.4066], ["O", 0.9899, 0.8315, 0.541], ["O", 0.1308, 0.2106, 0.3923], ["Sc", 0.8661, 0.7753, 0.7396], ["Zr", 0.1369, 0.0316, 0.419], ["O", 0.9105, 0.3653, 0.6215], ["O", 0.8957, 0.6275, 0.6929], ["Zr", 0.998, 0.2134, 0.3269], ["Zr", 0.1157, 0.5308, 0.2746], ["O", 0.0411, 0.936, 0.3451], ["Sc", 0.6956, 0.0579, 0.3972], ["Sc", 0.5817, 0.4924, 0.4861], ["O", 0.2751, 0.0795, 0.6092], ["O", 0.5177, 0.5807, 0.42], ["H", 0.2963, 0.1304, 0.2122], ["H", 0.8386, 0.3172, 0.2739], ["H", 0.9613, 0.64, 0.2175], ["H", 0.3375, 0.9368, 0.2521], ["H", 0.2446, 0.7615, 0.9058], ["H", 0.0127, 0.8779, 0.9035], ["H", 0.2368, 0.9796, 0.8573], ["H", 0.7064, 0.397, 0.8681]]}, "structure_after_r2scan": {"lattice_angstrom": [[11.0, 0.0, 0.0], [-5.5, 9.526, 0.0], [0.0, 0.0, 24.223]], "sites_fractional": [["Mo", 0.0924, 0.6711, 0.0569], ["S", 0.7607, 0.339, 0.9917], ["S", 0.7583, 0.3367, 0.1212], ["Mo", 0.2599, 0.0058, 0.0563], ["S", 0.9241, 0.6691, 0.9929], ["S", 0.9248, 0.6707, 0.1209], ["Mo", 0.0926, 0.1722, 0.0579], ["S", 0.7598, 0.8378, 0.992], ["S", 0.7596, 0.8382, 0.1212], ["Mo", 0.2594, 0.5059, 0.0578], ["S", 0.9272, 0.1723, 0.9925], ["S", 0.9252, 0.1716, 0.1218], ["Mo", 0.427, 0.8386, 0.0572], ["S", 0.0932, 0.5047, 0.9927], ["S", 0.0915, 0.505, 0.1218], ["Mo", 0.4268, 0.3382, 0.0566], ["S", 0.0927, 0.0077, 0.9931], ["S", 0.0935, 0.0048, 0.1217], ["Mo", 0.5927, 0.6715, 0.0567], ["S", 0.2589, 0.339, 0.9931], ["S", 0.2611, 0.339, 0.122], ["Mo", 0.7601, 0.0049, 0.0567], ["S", 0.4252, 0.6714, 0.9927], ["S", 0.4274, 0.6728, 0.1217], ["Mo", 0.5938, 0.1712, 0.0554], ["S", 0.2604, 0.8388, 0.9933], ["S", 0.2598, 0.8392, 0.1214], ["Mo", 0.7578, 0.5033, 0.057], ["S", 0.4264, 0.1721, 0.9912], ["S", 0.4292, 0.1709, 0.1192], ["Mo", 0.9262, 0.8384, 0.0568], ["S", 0.5924, 0.505, 0.9922], ["S", 0.592, 0.5044, 0.1216], ["Mo", 0.9261, 0.3384, 0.057], ["S", 0.5934, 0.0034, 0.9917], ["S", 0.594, 0.006, 0.121], ["Sc", 0.3102, 0.434, 0.7419], ["O", 0.3116, 0.7696, 0.7009], ["O", 0.6626, 0.5744, 0.7403], ["Zr", 0.9994, 0.3515, 0.8106], ["Zr", 0.0125, 0.6725, 0.8431], ["O", 0.3983, 0.3649, 0.3179], ["Sc", 0.3397, 0.9329, 0.7622], ["Sc", 0.8093, 0.3542, 0.4641], ["O", 0.3999, 0.3647, 0.7938], ["O", 0.3672, 0.2174, 0.2284], ["Zr", 0.281, 0.393, 0.591], ["O", 0.1211, 0.7028, 0.6218], ["Sc", 0.2106, 0.152, 0.7966], ["O", 0.1704, 0.4422, 0.3424], ["O", 0.5585, 0.9892, 0.3433], ["O", 0.8251, 0.6772, 0.335], ["Sc", 0.6181, 0.0159, 0.5442], ["O", 0.5419, 0.779, 0.6508], ["O", 0.6725, 0.2702, 0.402], ["O", 0.28, 0.0365, 0.4837], ["O", 0.8422, 0.0277, 0.34], ["O", 0.9614, 0.5288, 0.3473], ["O", 0.7174, 0.6383, 0.6194], ["O", 0.1143, 0.2041, 0.2658], ["Zr", 0.7617, 0.47, 0.3551], ["O", 0.6444, 0.4134, 0.8674], ["O", 0.9794, 0.8823, 0.6584], ["O", 0.8268, 0.193, 0.7741], ["O", 0.0387, 0.9749, 0.7598], ["O", 0.4389, 0.3272, 0.4396], ["O", 0.3211, 0.9744, 0.2872], ["O", 0.3954, 0.429, 0.6653], ["O", 0.4205, 0.9533, 0.5861], ["O", 0.0524, 0.1959, 0.8232], ["O", 0.5657, 0.0317, 0.4645], ["Sc", 0.9326, 0.7088, 0.6127], ["Zr", 0.3655, 0.8923, 0.3638], ["O", 0.2229, 0.6965, 0.8759], ["O", 0.2253, 0.7088, 0.3222], ["Zr", 0.3798, 0.6662, 0.8347], ["O", 0.3172, 0.0744, 0.7165], ["O", 0.1201, 0.7472, 0.7721], ["O", 0.6431, 0.339, 0.2974], ["O", 0.0041, 0.4292, 0.7314], ["Zr", 0.1508, 0.0699, 0.6708], ["O", 0.4584, 0.6421, 0.7595], ["O", 0.6742, 0.1411, 0.6137], ["Zr", 0.5987, 0.4857, 0.6693], ["Sc", 0.0768, 0.5327, 0.561], ["O", 0.7857, 0.9699, 0.5647], ["Zr", 0.3592, 0.4189, 0.3932], ["Zr", 0.0566, 0.2829, 0.4652], ["O", 0.5201, 0.6245, 0.868], ["O", 0.2936, 0.0314, 0.8273], ["O", 0.3547, 0.0796, 0.3813], ["O", 0.1231, 0.1972, 0.6143], ["Sc", 0.9233, 0.0775, 0.7537], ["Sc", 0.3631, 0.7609, 0.618], ["O", 0.6265, 0.3231, 0.6543], ["Sc", 0.9306, 0.1854, 0.595], ["O", 0.5048, 0.7906, 0.5405], ["Zr", 0.9938, 0.691, 0.4772], ["Sc", 0.8423, 0.8538, 0.3694], ["Sc", 0.8728, 0.907, 0.5015], ["O", 0.7926, 0.5357, 0.4422], ["O", 0.9517, 0.8463, 0.4385], ["O", 0.7549, 0.8778, 0.7471], ["Sc", 0.4871, 0.1699, 0.4535], ["O", 0.1725, 0.7282, 0.5189], ["Sc", 0.7486, 0.337, 0.5824], ["O", 0.6952, 0.7084, 0.5103], ["O", 0.2497, 0.5532, 0.6098], ["O", 0.2514, 0.5089, 0.2307], ["Sc", 0.0418, 0.7511, 0.3269], ["O", 0.9388, 0.3207, 0.2743], ["Zr", 0.0909, 0.6276, 0.702], ["Sc", 0.645, 0.7615, 0.5842], ["O", 0.0812, 0.839, 0.8955], ["Sc", 0.2326, 0.9266, 0.5525], ["Sc", 0.5363, 0.7523, 0.4598], ["O", 0.8433, 0.6796, 0.8181], ["O", 0.1007, 0.3535, 0.5443], ["O", 0.2125, 0.4908, 0.8034], ["O", 0.8292, 0.229, 0.5228], ["O", 0.8902, 0.5426, 0.551], ["O", 0.1334, 0.7747, 0.4074], ["O", 0.4593, 0.8589, 0.8032], ["O", 0.3764, 0.7438, 0.4135], ["Sc", 0.443, 0.2008, 0.3046], ["Sc", 0.1721, 0.5882, 0.4034], ["O", 0.2384, 0.4599, 0.4465], ["Zr", 0.5983, 0.5302, 0.8212], ["O", 0.4548, 0.4609, 0.549], ["O", 0.8857, 0.1291, 0.6764], ["O", 0.0428, 0.6663, 0.2465], ["Sc", 0.2941, 0.3555, 0.2472], ["Sc", 0.8108, 0.2494, 0.6948], ["O", 0.6272, 0.3153, 0.5129], ["O", 0.9402, 0.4667, 0.8546], ["O", 0.731, 0.9048, 0.4348], ["Sc", 0.4707, 0.0999, 0.6506], ["O", 0.1651, 0.2279, 0.7256], ["O", 0.0431, 0.0976, 0.4834], ["Zr", 0.5611, 0.8475, 0.7294], ["O", 0.0207, 0.4987, 0.4663], ["O", 0.5387, 0.0237, 0.7135], ["O", 0.9075, 0.2459, 0.4088], ["O", 0.0036, 0.832, 0.5411], ["O", 0.1531, 0.2149, 0.393], ["Sc", 0.8783, 0.776, 0.739], ["Zr", 0.152, 0.0313, 0.4199], ["O", 0.9284, 0.3726, 0.623], ["O", 0.9086, 0.6263, 0.6928], ["Zr", 0.0134, 0.2128, 0.3289], ["Zr", 0.1197, 0.5302, 0.2758], ["O", 0.0508, 0.94, 0.3458], ["Sc", 0.7092, 0.0677, 0.3977], ["Sc", 0.5969, 0.4953, 0.4871], ["O", 0.2857, 0.0768, 0.612], ["O", 0.5356, 0.5899, 0.4203], ["H", 0.2929, 0.1274, 0.2158], ["H", 0.8448, 0.3068, 0.2772], ["H", 0.9812, 0.6548, 0.2162], ["H", 0.3217, 0.9283, 0.2535], ["H", 0.2553, 0.7692, 0.9038], ["H", 0.02, 0.8779, 0.8989], ["H", 0.2421, 0.974, 0.8591], ["H", 0.7251, 0.4002, 0.8665]]}, "definitions": "The barrier for holes is the channel's valence edge less the insulator's, and that for electrons is the insulator's conduction edge less the channel's. By our own rule, the glass's valence edge passes over one filled level for every 20 anions, which in oxides usually puts it 0.2 to 0.7 eV under the highest, and with nitrogen can put it further. Its conduction edge passes over up to as many empty levels that are spread over fewer than ten atoms.", "run_times": ["r²SCAN and HSE06 on the channel in our DFT code, 2 runs (3 to 12 atoms): 8 to 30 s each on 16 vCPUs (AMD EPYC, Intel Xeon).", "melt, quench and vibrations of the glass with PET-MAD, 6 runs (108 atoms): 1,836 to 2,384 s each on 4 vCPUs (AMD EPYC).", "r²SCAN relaxation of the glass in our DFT code, 6 runs (108 atoms): 117 to 609 s each on 16 vCPUs (AMD EPYC, Intel Xeon).", "levels of the glass in our DFT code, once with HSE06 and twice with dielectric-dependent PBE0, 6 runs (108 atoms): 247 to 283 s each on 16 vCPUs (AMD EPYC).", "melt and quench of the film with PET-MAD, 16 runs (128 atoms): 1,323 to 2,330 s each on 4 vCPUs (AMD EPYC).", "relaxation of the sheet on the film with PET-MAD and D3, 16 runs (164 atoms): 304 to 668 s each on 4 vCPUs (AMD EPYC).", "r²SCAN+rVV10 relaxation of the stack in our DFT code, 16 runs (164 atoms): 57 to 151 s each on 16 vCPUs (AMD EPYC, Intel Xeon)."]}